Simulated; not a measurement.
{"material": "amorphous SiO₂/largely crystalline HfO₂ with an oxide layer of 75% Ba and 25% Po", "family": "dipole layers between amorphous silica and largely crystalline hafnia", "design": {"dopant": "Ba", "codopant": "Po", "share": 25}, "added_cations_1e14_per_cm2": {"Ba": 5.44, "Po": 1.81}, "method": "Learned potentials made this structure. NEP89 quenched the two films, and PET-MAD relaxed them, and then, with every mass set to 25 u, melted the middle of the stack at 5000 K, held it at 3200 K for 4.5 ps, cooled it to 1400 K in 9 ps and then to 100 K, and relaxed it. r²SCAN at 500 eV (PAW, Γ point, dipole correction) then relaxed it for up to 12 steps, towards 0.12 eV/Å. Atoms tagged 0 stayed where the potentials put them, and those tagged 2 moved as one body. The undoped stacks' and crystalline oxides' values were calculated beforehand in the DFT code, with the same PAW files. A threshold shift is the vacuum step of a blank, which is the same stack with a layer of HfO₂, less this stack's.", "check_against_measurements": "This method missed its check: for six elements, differences between mean shifts were 0.32 V off, where 0.25 was allowed and predicting no change gives 0.44. That supports a large change's direction, and not its size. The other quantities are unchecked. No measured shift was compared for Ba. No measured shift was compared for Po.", "limits": "There is no silicon channel, gate metal or fixed charge, and the layer was put at the interface by hand. The potentials have no explicit long-range electrostatics. PET-MAD's energies favour large dipoles more than r²SCAN's do, so it probably exaggerates differences between layers. The slab's free faces can set its gap. The melt's height is fixed by an assumed volume for each oxide, which the added thickness mostly repeats.", "note": "This is one small glass. Its step scatters from glass to glass by 0.6 to 1.2 V, depending on the layer, so only the mean of many is a prediction. A state's shares are as the DFT code divides it among the atoms, and another division would give other shares.", "zero_of_the_shifts": "The blank only adds HfO₂ to HfO₂, which should shift nothing, yet its vacuum step lies 0.26 ± 0.05 V from that of the stack with no layer, for an unknown cause. So the zero of these shifts is unsure by about that much, and those from the blank were mostly more negative than the measured ones.", "threshold_shift_of_all_cells_V": {"mean": -1.208, "standard_error": 0.083, "cells": 128, "mean_from_the_stack_with_no_layer": -0.944}, "r2SCAN": {"vacuum_step_hafnia_less_silica_eV": -0.625, "slab_gap_eV": 2.743, "highest_filled_state_shares": {"O": 0.95, "Si": 0.0, "Hf": 0.05, "Ba": 0.0, "Po": 0.0}, "lowest_empty_state_shares": {"O": 0.43, "Si": 0.0, "Hf": 0.06, "Ba": 0.09, "Po": 0.42}, "threshold_shift_V": -1.229, "largest_force_left_eV_per_angstrom": 0.301, "dopants": {"Ba": {"effective_coordination_number": 6.0, "oxygen_bond_angstrom": 2.705, "share_of_its_oxygens_on_Si": 0.64, "share_of_its_oxygens_on_Hf": 0.43}, "Po": {"effective_coordination_number": 3.44, "oxygen_bond_angstrom": 2.047, "share_of_its_oxygens_on_Si": 0.43, "share_of_its_oxygens_on_Hf": 0.43}}, "Si_O_Si_bridges": 43, "oxygens_on_one_Si": 11, "O_O_bonds": 0}, "structure_from_the_learned_potentials": {"cell_angstrom": [10.5, 10.5, 30.0], "elements": "O O O O O O O O O O Si O O Si O Si O Si Si Si O O Si O Si Si O O O O O O O O O Si Si Si Si O O O O Si Si Si Si O O O O O O Si O Si Si Si O Si Si O O O Si O O O O O O O Hf O O Hf O O O Hf Hf O Hf O Hf Hf Hf Hf O Hf O O Hf O O O Hf Hf Hf O O O O O O O O O O O O Hf Hf O Hf Hf O O O Hf O O Hf O O O O O Hf O O O O O O Hf O O Hf O O O O Hf Ba O Ba Ba O O Po Ba O O Ba O O Ba Po O O O", "tags": "000000101001100110010111001110000001011111110011010100101011101010111111111211222211112211212122112222211112221211221211111121212122122122112222111111111111111111", "positions_angstrom": [[5.554, 1.892, 6.37], [6.562, 4.452, 5.862], [10.26, 9.547, 7.808], [0.335, 1.472, 8.927], [4.855, 10.169, 7.735], [3.696, 0.195, 5.394], [0.35, 4.379, 12.609], [0.95, 10.071, 5.481], [8.327, 7.703, 17.0], [6.982, 8.707, 7.836], [5.445, 3.518, 6.665], [3.656, 6.664, 13.707], [2.72, 1.371, 9.908], [2.313, 3.588, 6.298], [0.058, 5.784, 8.073], [3.55, 7.282, 9.906], [10.031, 6.182, 15.756], [0.138, 5.9, 6.459], [1.889, 1.726, 8.53], [4.68, 6.502, 12.52], [4.656, 7.613, 8.64], [3.619, 8.697, 10.76], [9.561, 7.792, 15.901], [7.864, 3.24, 9.165], [2.177, 0.62, 5.854], [10.296, 10.442, 9.136], [8.423, 5.273, 12.745], [0.782, 10.007, 10.37], [7.33, 6.795, 14.709], [8.821, 9.131, 5.777], [3.919, 3.954, 6.207], [5.776, 3.847, 8.255], [0.394, 7.495, 6.109], [2.238, 0.575, 7.463], [6.264, 9.827, 5.594], [5.084, 9.137, 11.397], [7.304, 8.705, 6.222], [1.696, 0.695, 11.084], [0.79, 5.658, 9.562], [5.287, 10.444, 12.326], [6.984, 1.621, 11.141], [6.535, 5.262, 10.447], [4.054, 6.164, 11.01], [1.51, 3.585, 11.754], [7.601, 5.665, 6.305], [6.919, 4.729, 9.059], [6.618, 0.953, 12.609], [5.554, 7.89, 12.323], [7.612, 5.646, 7.927], [2.032, 6.794, 9.491], [9.173, 5.46, 5.858], [7.912, 0.134, 13.137], [2.057, 3.175, 7.846], [10.387, 9.056, 6.265], [8.85, 0.602, 9.743], [5.102, 0.3, 6.251], [7.211, 5.464, 13.808], [5.566, 8.991, 8.601], [9.1, 3.127, 11.283], [8.402, 10.24, 14.7], [8.293, 2.112, 10.247], [7.103, 7.134, 5.768], [7.301, 4.367, 15.008], [1.957, 2.213, 5.432], [9.478, 4.654, 11.714], [1.336, 4.87, 5.948], [5.983, 9.426, 10.088], [0.473, 8.284, 16.594], [2.908, 3.571, 12.512], [9.963, 5.72, 10.551], [0.964, 2.042, 11.613], [3.232, 10.179, 15.207], [4.688, 2.75, 18.965], [5.752, 5.329, 13.015], [8.354, 7.159, 20.8], [1.279, 7.269, 23.073], [4.796, 6.735, 20.845], [9.297, 8.842, 14.703], [8.278, 5.903, 24.549], [10.029, 4.604, 24.178], [4.781, 2.02, 23.076], [4.781, 5.9, 24.545], [10.105, 5.976, 20.537], [8.185, 1.791, 20.942], [1.397, 3.053, 19.268], [8.228, 8.5, 19.03], [6.527, 9.852, 24.175], [6.531, 4.607, 24.176], [6.587, 1.639, 18.845], [6.48, 0.324, 20.478], [6.527, 8.38, 22.783], [8.536, 4.634, 20.409], [1.278, 2.018, 23.078], [1.275, 1.85, 20.956], [1.277, 8.709, 24.598], [8.277, 0.651, 24.553], [4.714, 8.26, 19.256], [9.987, 0.421, 20.363], [10.027, 9.854, 24.176], [3.03, 3.13, 22.792], [10.029, 3.13, 22.79], [8.276, 8.71, 24.595], [4.782, 3.46, 24.603], [6.661, 6.81, 18.787], [1.826, 2.166, 14.997], [5.328, 6.12, 16.508], [1.186, 9.883, 20.387], [4.775, 0.651, 24.548], [10.029, 8.38, 22.786], [3.029, 8.381, 22.786], [3.446, 9.594, 18.651], [8.278, 7.268, 23.071], [2.858, 5.824, 20.479], [4.649, 2.954, 17.059], [4.778, 7.268, 23.072], [3.03, 4.604, 24.178], [1.048, 4.608, 20.46], [1.279, 5.899, 24.546], [4.747, 9.519, 20.825], [6.713, 5.744, 20.456], [5.935, 2.074, 13.514], [6.433, 9.385, 18.869], [7.202, 5.857, 16.664], [1.288, 7.056, 21.016], [8.28, 3.461, 24.603], [8.23, 9.767, 20.709], [10.026, 5.851, 22.591], [3.082, 6.877, 18.815], [8.279, 2.017, 23.078], [2.811, 1.639, 18.843], [1.278, 3.458, 24.606], [3.021, 0.602, 22.592], [6.127, 4.04, 19.713], [3.029, 5.853, 22.592], [10.024, 0.602, 22.593], [2.96, 0.218, 20.387], [4.778, 8.708, 24.599], [6.526, 0.602, 22.592], [8.088, 3.049, 19.247], [4.754, 1.629, 20.834], [1.276, 0.65, 24.55], [6.53, 5.852, 22.588], [6.531, 3.131, 22.789], [3.027, 9.855, 24.176], [6.736, 1.982, 16.081], [3.313, 4.082, 19.614], [5.135, 8.427, 15.222], [4.925, 3.375, 11.012], [2.413, 0.062, 12.373], [7.021, 10.03, 15.488], [3.245, 1.199, 13.955], [3.827, 4.508, 15.204], [1.117, 4.192, 17.504], [1.538, 4.328, 10.245], [10.049, 3.434, 15.173], [9.267, 0.968, 15.306], [10.008, 2.148, 18.978], [1.231, 0.151, 16.939], [1.21, 6.336, 17.236], [7.974, 4.126, 17.551], [10.297, 6.589, 18.635], [9.595, 9.863, 18.623]]}, "structure_after_r2SCAN": {"cell_angstrom": [10.5, 10.5, 30.0], "elements": "O O O O O O O O O O Si O O Si O Si O Si Si Si O O Si O Si Si O O O O O O O O O Si Si Si Si O O O O Si Si Si Si O O O O O O Si O Si Si Si O Si Si O O O Si O O O O O O O Hf O O Hf O O O Hf Hf O Hf O Hf Hf Hf Hf O Hf O O Hf O O O Hf Hf Hf O O O O O O O O O O O O Hf Hf O Hf Hf O O O Hf O O Hf O O O O O Hf O O O O O O Hf O O Hf O O O O Hf Ba O Ba Ba O O Po Ba O O Ba O O Ba Po O O O", "tags": "000000101001100110010111001110000001011111110011010100101011101010111111111211222211112211212122112222211112221211221211111121212122122122112222111111111111111111", "positions_angstrom": [[5.554, 1.892, 6.37], [6.562, 4.452, 5.862], [10.26, 9.547, 7.808], [0.335, 1.472, 8.927], [4.855, 10.169, 7.735], [3.696, 0.195, 5.394], [0.193, 4.395, 12.589], [0.95, 10.071, 5.481], [7.551, 7.874, 16.757], [6.982, 8.707, 7.836], [5.445, 3.518, 6.665], [3.391, 6.73, 13.658], [2.688, 1.39, 9.931], [2.313, 3.588, 6.298], [0.058, 5.784, 8.073], [3.486, 7.36, 9.854], [9.174, 6.027, 15.772], [0.138, 5.9, 6.459], [1.889, 1.726, 8.53], [4.484, 6.649, 12.531], [4.656, 7.613, 8.64], [3.512, 8.815, 10.636], [8.639, 7.7, 15.499], [7.964, 3.316, 9.036], [2.177, 0.62, 5.854], [10.296, 10.442, 9.136], [8.291, 5.289, 12.704], [0.751, 10.02, 10.391], [7.233, 6.851, 14.615], [8.821, 9.131, 5.777], [3.919, 3.954, 6.207], [5.776, 3.847, 8.255], [0.394, 7.495, 6.109], [2.238, 0.575, 7.463], [6.264, 9.827, 5.594], [4.938, 9.268, 11.348], [7.304, 8.705, 6.222], [1.642, 0.734, 11.1], [0.745, 5.686, 9.569], [5.085, 10.677, 12.1], [6.804, 1.723, 10.825], [6.558, 5.249, 10.456], [3.986, 6.286, 10.99], [1.386, 3.611, 11.775], [7.601, 5.665, 6.305], [6.919, 4.729, 9.059], [6.437, 1.14, 12.33], [5.28, 8.097, 12.424], [7.612, 5.646, 7.927], [1.973, 6.836, 9.464], [9.173, 5.46, 5.858], [7.756, 0.334, 12.809], [2.057, 3.175, 7.846], [10.387, 9.056, 6.265], [8.829, 0.628, 9.688], [5.102, 0.3, 6.251], [7.038, 5.497, 13.714], [5.566, 8.991, 8.601], [8.96, 3.132, 11.262], [7.956, 10.322, 14.379], [8.232, 2.147, 10.123], [7.103, 7.134, 5.768], [7.056, 4.392, 14.882], [1.957, 2.213, 5.432], [9.34, 4.67, 11.657], [1.336, 4.87, 5.948], [5.97, 9.365, 10.105], [-0.369, 8.16, 16.217], [2.739, 3.611, 12.606], [9.889, 5.738, 10.524], [0.859, 2.076, 11.568], [2.806, 10.091, 15.25], [3.974, 2.709, 18.762], [5.599, 5.519, 12.946], [7.606, 7.129, 20.731], [0.554, 7.254, 22.938], [4.112, 6.717, 20.683], [8.691, 8.867, 14.35], [7.554, 5.888, 24.414], [9.304, 4.589, 24.043], [4.056, 2.005, 22.941], [4.056, 5.885, 24.41], [9.345, 5.94, 20.446], [7.457, 1.721, 20.824], [0.669, 3.021, 19.047], [7.572, 8.397, 18.868], [5.802, 9.838, 24.04], [5.807, 4.592, 24.041], [5.874, 1.554, 18.701], [5.738, 0.263, 20.34], [5.803, 8.365, 22.648], [7.809, 4.564, 20.336], [0.553, 2.003, 22.942], [0.625, 1.894, 20.798], [0.553, 8.694, 24.463], [7.552, 0.636, 24.418], [3.879, 8.319, 19.178], [9.25, 0.37, 20.219], [9.302, 9.839, 24.041], [2.305, 3.115, 22.657], [9.304, 3.115, 22.655], [7.551, 8.695, 24.46], [4.058, 3.445, 24.467], [6.285, 6.575, 18.584], [1.366, 2.056, 14.864], [4.987, 5.941, 16.233], [0.456, 9.885, 20.382], [4.051, 0.636, 24.413], [9.304, 8.365, 22.651], [2.304, 8.366, 22.651], [2.606, 9.616, 18.578], [7.554, 7.253, 22.936], [2.152, 5.795, 20.304], [4.009, 2.839, 16.825], [4.053, 7.254, 22.936], [2.305, 4.589, 24.043], [0.305, 4.644, 20.131], [0.555, 5.884, 24.411], [3.978, 9.554, 20.736], [6.005, 5.686, 20.316], [5.863, 2.325, 13.212], [5.665, 9.212, 18.729], [6.826, 5.762, 16.627], [0.556, 7.01, 20.862], [7.555, 3.446, 24.468], [7.49, 9.721, 20.509], [9.301, 5.836, 22.455], [2.421, 6.864, 18.677], [7.554, 2.002, 22.943], [2.091, 1.636, 18.639], [0.553, 3.443, 24.47], [2.296, 0.587, 22.456], [5.419, 3.982, 19.546], [2.304, 5.838, 22.457], [9.3, 0.587, 22.458], [2.19, 0.292, 20.286], [4.054, 8.693, 24.464], [5.801, 0.587, 22.457], [7.357, 2.977, 19.179], [4.025, 1.637, 20.663], [0.551, 0.635, 24.415], [5.806, 5.837, 22.453], [5.807, 3.116, 22.654], [2.302, 9.84, 24.041], [6.23, 2.074, 15.875], [2.611, 4.064, 19.396], [4.807, 8.414, 15.32], [4.747, 3.528, 11.028], [2.324, 0.139, 12.425], [6.453, 10.223, 14.952], [2.963, 1.177, 14.12], [3.06, 4.664, 15.226], [0.362, 4.193, 17.29], [1.499, 4.376, 10.278], [9.601, 3.31, 14.979], [8.813, 0.912, 15.213], [9.288, 2.082, 18.872], [0.536, -0.016, 16.753], [0.199, 6.373, 17.191], [7.414, 3.995, 17.457], [9.246, 6.708, 18.55], [8.967, 9.764, 18.506]]}, "run_times": ["melt and quench of 2 cells with the learned potential PET-MAD, 64 runs (162 atoms): 1,970 to 12,846 s each on 4 vCPUs (AMD EPYC, Intel Xeon).", "r²SCAN relaxation, 128 runs (162 atoms): 371 to 2,532 s each on 16 vCPUs (AMD EPYC, Intel Xeon).", "HSE06 single point, 4 runs (162 atoms): 584 to 1,464 s each on 16 vCPUs (AMD EPYC, Intel Xeon)."]}